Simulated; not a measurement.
{"formula": "Cu4Se3Br", "space_group": "Pmn2_1", "property": "orbital make-up of the electronic states", "method": {"name": "r²SCAN, with Löwdin's projections of the states", "program": "our DFT code", "known_error": "In our tests on 61 crystals, our DFT code and VASP agreed within 0.05 eV on a centre and 1 point on a share nine times in ten, but another choice of orbitals often changes a share by 10 to 60% of itself, and typically moves a centre by 0.1 eV, or by 0.3 for an early metal's d and 0.7 for a metal's p."}, "notes": ["Our DFT code projects the states on free atoms' orbitals, made orthogonal by Löwdin's method, and our own script averages over energy, so counts and shares are approximate.", "A shell's centre is the mean energy of the middle 80% of its filled states, over all its element's atoms, and its marks are the means around their 10% and 90% points. Its count includes its share of the bonds, so a formally empty shell has one too.", "Energies are from the Fermi level, and states are counted down to −12 eV, or −17 for Se 4p and Br 4p. A shell may have gaps between its marks, so its centre is a mean and needn't be a level. Weight in a distant band can pull a mark far out, and the centre too.", "Densities of states are of both spins, and are converged to about 5%, except beside narrow peaks and in dips. Those at the Fermi level are averaged over about 0.1 eV, so beside a steep edge they take in its tail.", "The rest of the states lies in shells that aren't named, such as most elements' outer s, or in no orbital, as between the atoms. Most metals' empty p shells aren't projected on, so their neighbours' counts and shares take in part of that weight.", "These states are calculated without spin–orbit coupling, which would split Br 4p and Se 4p.", "The remaining notes are on the crystal's structure and ground state.", "r²SCAN binds monovalent Cu in halides too weakly against divalent Cu and the metal, by 0.3 to 0.5 eV for each Cu atom in our tests against measurement. So it makes the real CuCl, CuBr and CuI unstable, and halides with less Cu too stable."], "structure": {"cell": {"a": 7.593, "b": 6.719, "c": 6.567}, "sites": [["Cu", "2a", 0, 0.1606, 0], ["Cu", "2a", 0, 0.8104, 0.4632], ["Cu", "4b", 0.2369, 0.6578, 0.9614], ["Se", "2a", 0, 0.8284, 0.1074], ["Se", "4b", 0.2489, 0.3385, 0.1066], ["Br", "2a", 0, 0.1586, 0.6097]], "relaxed_in": "r²SCAN", "starting_structure": "a calculated one from the Alexandria database"}, "values": {"filled_shells": {"Cu 3d": {"electrons_per_atom": 9.6, "centre_eV": -2.33, "lower_mark_eV": -3.9, "upper_mark_eV": -1.0}, "Se 4p": {"electrons_per_atom": 4.8, "centre_eV": -3.2, "lower_mark_eV": -5.1, "upper_mark_eV": -0.5}, "Br 4p": {"electrons_per_atom": 5.5, "centre_eV": -3.97, "lower_mark_eV": -5.3, "upper_mark_eV": -1.0}}, "states_at_the_fermi_level_per_eV_per_atom": 0.65, "mean_states_per_eV_per_atom_in_ranges_from_the_fermi_level": {"−1.5 to 0 eV": 1.03, "−0.3 to 0 eV": 0.71, "0 to 0.3 eV": 0.61, "0 to 1.5 eV": 0.25}, "shares_at_the_fermi_level_percent": {"Se 4p": 52, "Cu 3d": 39, "Br 4p": 4, "the rest": 5}, "states_at_the_fermi_level_per_eV_per_atom_of_its_element": {"Cu 3d": 0.51, "Se 4p": 0.9, "Br 4p": 0.21}}, "ground_state": {"method": "r²SCAN", "program": "our DFT code", "energy_above_hull_meV_per_atom": 24, "magnetic_order": "none"}, "notes_on_the_results": {"notes": ["Within 1.5 eV of the Fermi level the density of states, per eV and atom and averaged over about 0.1 eV, is highest (1.27) at −1.45 eV. It stays above half of that from −2.58 to +0.03 eV, which reaches beyond those 1.5 eV. Within 1.5 eV of the Fermi level it is lowest (0.000) at the upper end of that range."]}, "run_times": {"this_property": ["Our DFT code, r²SCAN single point with density of states (16 atoms, 180 k-points, 900-point k-mesh for the density of states): 2.9 min on 16 vCPUs (Intel Xeon)."]}}